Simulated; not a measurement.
{"formula": "Ca5MgGa6", "space_group": "Immm", "property": "orbital make-up of the electronic states", "method": {"name": "r²SCAN, with Löwdin's projections of the states", "program": "our DFT code", "known_error": "In our tests on 61 crystals, our DFT code and VASP agreed within 0.05 eV on a centre and 1 point on a share nine times in ten, but another choice of orbitals often changes a share by 10 to 60% of itself, and typically moves a centre by 0.1 eV, or by 0.3 for an early metal's d and 0.7 for a metal's p."}, "notes": ["Our DFT code projects the states on free atoms' orbitals, made orthogonal by Löwdin's method, and our own script averages over energy, so counts and shares are approximate.", "A shell's centre is the mean energy of the middle 80% of its filled states, over all its element's atoms, and its marks are the means around their 10% and 90% points. Its count includes its share of the bonds, so a formally empty shell has one too.", "Energies are from the Fermi level, and states are counted down to −17 eV. A shell may have gaps between its marks, so its centre is a mean and needn't be a level. Weight in a distant band can pull a mark far out, and the centre too.", "Densities of states are of both spins, and are converged to about 5%, except beside narrow peaks and in dips. Those at the Fermi level are averaged over about 0.1 eV, so beside a steep edge they take in its tail.", "The rest of the states lies in shells that aren't named, such as most elements' outer s, or in no orbital, as between the atoms. Most metals' empty p shells aren't projected on, so their neighbours' counts and shares take in part of that weight.", "The empty d shell of Ca is projected on for the shares, and not for the counts.", "The d shell of Ca is wide enough to take in part of the neighbours' states, so its weight at the Fermi level can be too high."], "values": {"filled_shells": {"Ga 4s": {"electrons_per_atom": 1.5, "centre_eV": -5.9, "lower_mark_eV": -7.8, "upper_mark_eV": -2.6}, "Ga 4p": {"electrons_per_atom": 2.7, "centre_eV": -1.84, "lower_mark_eV": -5.2, "upper_mark_eV": -0.5}}, "states_at_the_fermi_level_per_eV_per_atom": 0.31, "mean_states_per_eV_per_atom_in_ranges_from_the_fermi_level": {"−1.5 to 0 eV": 0.55, "−0.3 to 0 eV": 0.29, "0 to 0.3 eV": 0.38, "0 to 1.5 eV": 0.43}, "shares_at_the_fermi_level_percent": {"Ga 4p": 55, "Ca 3d": 33, "Ga 4s": 7, "the rest": 5}, "states_at_the_fermi_level_per_eV_per_atom_of_its_element": {"Ca 3d": 0.25, "Ga 4s": 0.043, "Ga 4p": 0.34}}, "structure": {"cell": {"a": 5.201, "b": 6.971, "c": 15.335}, "sites": [["Ca", "2a", 0, 0, 0], ["Ca", "4i", 0, 0, 0.3155], ["Ca", "4j", 0.5, 0, 0.1581], ["Mg", "2d", 0.5, 0, 0.5], ["Ga", "4h", 0, 0.2014, 0.5], ["Ga", "8l", 0, 0.2917, 0.1554]], "relaxed_in": "r²SCAN", "starting_structure": "a calculated one from the Alexandria database"}, "ground_state": {"method": "r²SCAN", "program": "our DFT code", "energy_above_hull_meV_per_atom": 78, "magnetic_order": "none"}, "notes_on_the_results": {"notes": ["Within 1.5 eV of the Fermi level the density of states, per eV and atom and averaged over about 0.1 eV, is highest (0.79) at −1.15 eV. It stays above half of that from −2.12 to −0.43 eV, which reaches beyond those 1.5 eV. Within 1.5 eV of the Fermi level it is lowest (0.28) at −0.05 eV."]}, "run_times": {"this_property": ["Our DFT code, r²SCAN single point with density of states, 2 runs (12 atoms, 7×7×7 k-mesh, 13×13×13 k-mesh for the density of states): 53 to 56 s each on 16 vCPUs (AMD EPYC).", "Of these, the runs added for the analysis of the shells (methods run: r²SCAN) used 14 vCPU-minutes.", "Of these, the runs added for the analysis of the Fermi level (methods run: r²SCAN) used 15 vCPU-minutes.", "A calculation may also rest on runs that weren't added for it."]}}